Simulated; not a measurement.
{"formula": "GdTaO4", "space_group": "C2/c", "property": "magnetic ground state among collinear orders", "method": {"name": "r²SCAN", "program": "dft", "known_error": "On compounds whose moments are Gd's in our tests, it told rightly whether a magnet has a net moment or is an antiferromagnet in 74 of 88, and gave a net moment to 14 of the 68 antiferromagnets."}, "notes": ["The moments are spins alone, and a site's is that within a sphere whose radius is about 0.4 of its atom's shortest bond.", "The values with spin–orbit coupling rest on a further run, with no atom moved and the spins started along c. All the others leave it out.", "In a wide-gap oxide of Ti, V, Nb, Ta, Mo or W, the gap in r²SCAN is typically 0 to 15% below the measured edge of absorption, by our tests."], "caution": "Some of these results are doubtful; see the notes after them.", "values": {"magnetic_order": "antiferromagnetic", "kind_of_order_is_decided_in_this_method": true, "net_moment_μB_per_formula_unit": 0.0, "site_moments_μB": {"Gd": [6.87, -6.87]}, "with_spin_orbit": {"sizes_of_spin_moments_μB": {"Gd": 6.84}}, "without_it_on_the_same_k_points": {"sizes_of_spin_moments_μB": {"Gd": 6.87}}, "list_of_orders": [{"order": "the ground state's order (spins opposed in all of the Gd–Gd pairs at 3.77 Å, all at 3.87 Å, all at 6.53 Å and none at 6.57 Å)", "energy_meV_per_magnetic_atom": -1.0}, {"order": "spins opposed in all of the Gd–Gd pairs at 3.77 Å, half at 3.87 Å, none at 6.53 Å and half at 6.57 Å", "energy_meV_per_magnetic_atom": -0.8}, {"order": "spins opposed in half of the Gd–Gd pairs at 3.77 Å, all at 3.87 Å, half at 6.53 Å and half at 6.57 Å", "energy_meV_per_magnetic_atom": -0.7}, {"order": "spins opposed in all of the Gd–Gd pairs at 3.77 Å, none at 3.87 Å, all at 6.53 Å and all at 6.57 Å", "energy_meV_per_magnetic_atom": -0.7}, {"order": "parallel spins", "energy_meV_per_magnetic_atom": 0}]}, "measured": ["Measured: saturation moment per atom 1.147 μB (powder, saturating magnetisation at 2 K and 9 T)."], "structure": {"cell": {"a": 7.052, "b": 11.092, "c": 5.087, "beta": 130.34}, "sites": [["Gd", "4e", 0, 0.1317, 0.25], ["Ta", "4e", 0, 0.6006, 0.25], ["O", "8f", 0.1547, 0.2917, 0.6607], ["O", "8f", 0.2394, 0.4685, 0.2075]], "relaxed_in": "r²SCAN", "starting_structure": "a calculated one from the Materials Project"}, "ground_state": {"method": "r²SCAN", "program": "dft", "energy_above_hull_meV_per_atom": 0}, "notes_on_the_results": {"notes": ["By their coarse meshes of k-points, the list's energies can be several meV off.", "Spins are opposed in all of the Gd–Gd pairs at 3.77 Å and in all at 3.87 Å. The spins form alternating (010) layers, 2.6 to 2.9 Å apart.", "This is the lowest state found from ten collinear starts. The list's distances and energies, per Gd, are from rougher runs with fewer k-points, on the structure relaxed from parallel spins. With the full k-points, and relaxed only where that promised a gain, this state lies 1.0 meV per Gd below parallel spins. The list leaves out further states, from −0.6 up."]}}